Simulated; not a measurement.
{"formula": "Y4Al", "space_group": "I4/m", "property": "Bader charges", "method": {"name": "r²SCAN, with Bader's analysis of the density", "program": "our DFT code", "known_error": "In our tests on over 100 crystals, our DFT code's and VASP's mean charges of an element differed by 0.01 e in the median, and by about 0.3 e at most, in perchlorates, where our DFT code's match a calculation with all the electrons."}, "notes": ["A Bader charge is not an oxidation state: in a salt it's usually smaller, and in an alloy it also counts how the atoms share the space.", "Our own script averages the atoms' charges, and gives any maximum of the density on a bond between two like atoms of a non-metal or metalloid to those atoms.", "Electrons between the atoms, as in an electride, count as an atom's unless the density has a maximum there.", "The remaining notes are on the crystal's structure and ground state.", "r²SCAN can give a metal moments that are too large, or that the real one lacks, and can choose the wrong order."], "structure": {"cell": {"a": 9.018, "c": 3.68}, "sites": [["Y", "8h", 0.233, 0.4183, 0], ["Al", "2a", 0, 0, 0]], "relaxed_in": "r²SCAN", "starting_structure": "a calculated one from the Alexandria database"}, "values": {"mean_charges_e": {"Y": 0.58, "Al": -2.3}, "mean_basin_volumes_Å3": {"Y": 27.7, "Al": 38.8}}, "ground_state": {"method": "r²SCAN", "program": "our DFT code", "energy_above_hull_meV_per_atom": 36, "magnetic_order": "antiferromagnetic"}, "run_times": {"this_property": ["Our DFT code, r²SCAN single point with Bader charges, 2 runs (10 atoms, 324 k-points, spin-polarised): 36 to 53 s each on 16 vCPUs (AMD EPYC)."]}}